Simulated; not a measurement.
{"formula": "TaWGe", "space_group": "P-62m", "property": "relaxed structure and formation energy", "method": {"name": "r²SCAN", "program": "dft", "known_error": "On alloys and other crystals with few anions or none in our tests, it missed measured formation enthalpies by 0.05 eV per atom and volumes by 1.5% on average. Its competing phases and elements may have used any of our builds. Put on one zero, their energies agreed within 0.13 meV per atom in nine of ten, but about one magnetic run in fifty ended in another state."}, "notes": ["A learned potential took the relaxation's first steps, and DFT finished it. No distortion of lower symmetry was looked for, except any that an order of spins or orbitals brings, so the crystal may be unstable against one.", "The values with spin–orbit coupling rest on a further run, with no atom moved. All the others leave it out.", "The hull is built from a list of measured and predicted phases of these elements, in the same method. Most of those were relaxed by a learned potential and then loosely by DFT, which in a few left the potential's cell as it was.", "In our tests the cohesive energies of 22 transition metals missed by 0.4 eV per atom on average, and a compound carries its elements' errors in proportion.", "The states at the Fermi level are averaged over about 0.1 eV.", "A label such as Ge1 counts that element's sites, in the structure's order.", "The formation energy is relative to bcc Ta, bcc W and diamond Ge.", "Our list of phases has no other structure of this formula, so none was compared."], "structure": {"cell": {"a": 7.053, "c": 3.327}, "sites": [["Ta", "3f", 0.3985, 0, 0], ["W", "3g", 0.7372, 0, 0.5], ["Ge", "1a", 0, 0, 0], ["Ge", "2d", "1/3", "2/3", 0.5]], "relaxed_in": "r²SCAN", "before_relaxation": {"source": "a calculated one from the Open Quantum Materials Database", "space_group": "P-62m", "cell": {"a": 7.096, "c": 3.338}, "sites": [["Ta", "3f", 0.3989, 0, 0], ["W", "3g", 0.7368, 0, 0.5], ["Ge", "1a", 0, 0, 0], ["Ge", "2d", "1/3", "2/3", 0.5]]}}, "values": {"formation_energy_eV_per_atom": -0.158, "energy_above_hull_meV_per_atom": 66, "cohesive_energy_eV_per_atom": 6.76, "band_gap_eV": 0.0, "states_at_fermi_level_per_eV_per_atom": 0.28, "unenhanced_sommerfeld_coefficient_mJ_per_K2_per_mol_of_atoms": 0.67, "density_g_per_cm3": 15.2, "volume_Å3_per_atom": 15.92, "magnetic_order": "none", "formation_energy_with_spin_orbit_eV_per_atom": -0.154, "band_gap_with_spin_orbit_eV": 0.0, "states_at_fermi_level_with_spin_orbit_per_eV_per_atom": 0.3, "dimensions_of_bonding": 3, "is_polar": false, "nearest_neighbours_Å": {"W–Ge": 2.49, "Ta–Ge": 2.72}, "neighbours": {"Ta": "5 Ge (4 at 2.72 and 1 at 2.81 Å), 6 W (2 at 2.91 and 4 at 2.98 Å) and 2 Ta at 3.33 Å", "W": "4 Ge (2 at 2.49 and 2 at 2.64 Å), 6 Ta (2 at 2.91 and 4 at 2.98 Å) and 4 W (2 at 3.21 and 2 at 3.33 Å)", "Ge1": "6 W at 2.49 Å and 3 Ta at 2.81 Å", "Ge2": "3 W at 2.64 Å and 6 Ta at 2.72 Å"}, "shortest_distances_of_other_pairs_Å": {"Ge–Ge": 3.33}, "lowest_mixture_of_other_formulas": [{"formula": "Ta5Ge3", "space_group": "I4/mcm", "share_of_atoms": 0.533, "formation_energy_eV_per_atom": -0.418, "structure_is_from": "our own calculations"}, {"formula": "W", "share_of_atoms": 0.333}, {"formula": "Ge", "share_of_atoms": 0.133}], "energy_above_that_mixture_meV_per_atom": 66}, "notes_on_the_results": {"notes": ["No lower state came from starting with parallel spins."]}, "run_times": {"relaxation_and_ground_state": ["The learned potential PET-MAD, first guess at the structure, which DFT may not use (9 atoms): 8 s on 4 vCPUs (Intel Xeon).", "r²SCAN single point, 5 runs (9 atoms): from 6 s (275 k-points, light settings) to 25 s (735 k-points) on 4 vCPUs, summing to 69 s.", "r²SCAN relaxation (9 atoms, 297 k-points, 7 steps): 34 s on 4 vCPUs (Intel Xeon).", "r²SCAN single point with band energies (9 atoms, 432 k-points, bands at 162 k-points): 12 s on 16 vCPUs (AMD EPYC).", "r²SCAN single point with density of states (9 atoms, 144 k-points, 1,152-point k-mesh for the density of states): 26 s on 4 vCPUs (Intel Xeon).", "r²SCAN+SOC single point with density of states (9 atoms, 144 k-points, 1,152-point k-mesh for the density of states): 15 s on 16 vCPUs (AMD EPYC).", "Together these used 16 vCPU-minutes."]}}